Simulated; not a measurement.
{"film": "amorphous In–Ga–Zn oxide (In:Ga:Zn = 3:2:1)", "defect": "an oxygen vacancy", "method": "Plane-wave PAW DFT in VASP 6.6.1, with the potentials In_d, Ga_d_GW, Zn, O and H, at 450 eV, in a periodic amorphous cell of about 72 metal atoms, made self-consistent at the one k-point (¼, ¼, ¼). Each run begins with a rough one in PBEsol, which in a charged cell gives a BRMIX warning, as it starts from neutral atoms. Every run is a single point at a structure that r²SCAN relaxed in our DFT code, in a cell that a learned potential had quenched. A defect's structure is a minimum from a search about one site. It needn't be the lowest there, nor its charge the stable one. The cell has one defect for about 100 O, and a uniform background cancels any charge. Its O are matched to the perfect film's by the least movement, which also names any vacant site, and a distance from the defect is from the nearest of that site and its H. r²SCAN and LAK are meta-GGAs, and HSE06 is a screened hybrid. A hyperfine coupling, as ESR or ENDOR sees it, is between the cell's one unpaired electron and a nucleus, with the atoms at rest, scalar relativity and no spin–orbit coupling. It has an isotropic (Fermi contact) part and a dipolar one, and its principal values include both. The core's polarisation is included for O, and left out for the metals. The nuclear g-factors are 5.586 for ¹H, −0.758 for ¹⁷O, 1.231 for ¹¹⁵In, 1.344 for ⁶⁹Ga and 0.350 for ⁶⁷Zn, from PySCF's table. An atom's spin is that within its own sphere, so the atoms' spins add up to less than one, and H's small sphere holds only about 37% of a neutral H atom's. The spread is the share of the atoms over which the spin lies, by the participation ratio of their spins' sizes. The pattern's standard deviation is that in field of all the ESR lines together, resolved splittings included, from the couplings of all the cell's In, Ga and H, taken as those isotopes, over all directions, at a g of 2 and in a much greater field. It isn't one line's width, and where one nucleus gives most of it, ESR may see separate lines. In, Ga and Zn count as bonded to O within 2.65, 2.35 and 2.5 Å, and to H within 2.45, 2.2 and 2.25, and H to O within 1.3.", "film's_making": "The film is modelled by 8 cubic, periodic and stoichiometric cells of 174 atoms, with no surface and no hydrogen of their own. A learned potential cooled each from a melt, at 10 K/ps from 1,900 to 700 K, at no pressure. r²SCAN relaxed the cells to zero pressure, though a cube keeps a shear stress of about 1 GPa, and aged them: it put a vacancy (neutral, and +2) or a proton at each O, or a hydride beside each metal atom, relaxed, undid that and relaxed again, and kept any form that was over 0.04 eV lower with no O–O or metal–metal bond. A wider search can still find lower ones. A sputtered or ALD film isn't made so, and its structure may differ.", "known_errors": "Such a form is almost never the stable one, and many sites have none. Of about 2,100, 99% lay over the mean of the two neighbouring charges in HSE06, and a neutral H atom by 1.7 to 3.2 eV. In eight small radicals in r²SCAN, each element's largest principal values were on average within 3% of those of PySCF with all electrons. In another, whose spin lies in a p orbital of O, r²SCAN's isotropic part there was 50% too large, and HSE06's 4%. At a Zn with spin in its d shell, the core's term that is left out can exceed the isotropic coupling. In six defects' cells in r²SCAN, four k-points moved the largest isotropic coupling by at most 3%, though in three the gap closed, so a larger cell, which wasn't tried, might not hold the electron so. LAK's and HSE06's values are at r²SCAN's structure, and would differ at their own. No second code has repeated a film.", "lab_check": "Against the largest principal values at ten nuclei, of interstitial Zn in ZnSe, H in CaF₂, muonium in MgO and the radicals ZnH, GaO and InO, HSE06's median miss was 5%, with eight within 30%, which passes our bars of 15% and three quarters. r²SCAN's was 5%, and LAK's 6%. But the only Ga and In among them, in GaO and InO, were 46 and 68% too small in HSE06, 30 and 44% in r²SCAN, and 10 and 12% in LAK. We found no measured coupling of a vacancy, or in a film.", "series": "Hyperfine couplings: oxygen vacancies in amorphous In–Ga–Zn oxide (In:Ga:Zn = 3:2:1)", "cell": {"name": "cell 5, site 110", "atoms_with_no_defect": "In36 Ga24 Zn12 O102", "side_Å": 12.98, "film's_density_g/cm³": 6.15}, "charge": "+1", "metals_about_the_vacant_site_in_the_perfect_film": "InGaZn", "atoms_within_4_Å_of_the_defect_or_described_below,_by_their_numbers_in_this_cell,_xyz_in_Å": "the vacant site: 0.00 0.00 0.00; In 25: -1.30 -1.39 -1.02; Ga 58: 0.79 2.21 -0.91; O 86: -0.44 2.45 0.40; Zn 64: 1.73 -1.81 0.76; Zn 63: -1.12 1.46 1.98; O 107: 1.86 -1.71 -1.23; O 157: 2.38 1.47 -0.37; O 72: -0.14 -2.95 0.25; O 81: -2.50 0.29 -1.57; O 144: -1.49 -0.30 2.65; O 127: 1.50 1.27 2.57; O 95: 0.95 -1.78 2.57; O 124: -0.59 -1.03 -3.13; In 22: -1.24 -2.30 2.10; O 150: -0.04 2.32 -2.56; O 100: -2.83 -2.14 0.59; Zn 69: 3.11 1.05 1.51; In 8: 3.48 -0.24 -1.17; O 153: 3.49 -0.88 0.98; Ga 50: 1.28 -0.24 3.61; O 78: -2.97 2.02 1.46; O 126: 2.52 0.32 -2.99; In 6: 1.77 -3.81 -1.19; In 26: 1.91 5.51 -0.01; Ga 46: -0.32 -4.84 0.61", "about_this_form": ["In r²SCAN this form's highest filled level lies over the conduction edge or within 0.6 eV of it, so in a larger cell the band may take its electrons."], "electrons": "one more than O²⁻, OH⁻, H⁻ and H₂ need", "spin's_spread": {"r²SCAN": 0.105, "LAK": 0.079, "HSE06": 0.065}, "atom_with_the_most_spin_in_its_sphere": {"r²SCAN": "In 25", "LAK": "In 25", "HSE06": "In 25"}, "nuclei,_which_are_any_H_and_the_atoms_with_the_most_spin_or_contact_density": [{"nucleus": "¹¹⁵In of atom 25", "neighbours": "O at 2.13, 2.17, 2.25, 2.32 and 2.34 Å; nearest metal Ga at 3.08 Å", "from_the_defect_Å": 2.16, "in_the_perfect_film": "O at 2.09, 2.14, 2.19, 2.26, 2.33 and 2.36 Å; nearest metal Ga at 3.09 Å", "moved_from_there_Å": 0.09, "spin_in_s,_p_and_d": {"r²SCAN": "0.108 0.035 0.001", "LAK": "0.126 0.043 -0.001", "HSE06": "0.138 0.037 0.003"}, "isotropic_coupling_MHz": {"r²SCAN": 3406, "LAK": 3697, "HSE06": 4019}, "principal_values_MHz": {"r²SCAN": [3370, 3372, 3475], "LAK": [3652, 3654, 3785], "HSE06": [3978, 3980, 4100]}}, {"nucleus": "¹⁷O of atom 72", "neighbours_(and_how_many_O_each_metal_has)": "Ga at 1.93 Å (4 O), In at 2.25 Å (6 O), Zn at 2.25 Å (5 O), In at 2.32 Å (5 O), In at 2.55 Å (6 O)", "from_the_defect_Å": 2.96, "in_the_perfect_film": "Ga at 1.92 Å (4 O), In at 2.27 Å (6 O), Zn at 2.28 Å (5 O), In at 2.33 Å (6 O), In at 2.51 Å (6 O)", "moved_from_there_Å": 0.05, "spin_in_s,_p_and_d": {"r²SCAN": "0.012 0.020 0.000", "LAK": "0.012 0.025 0.000", "HSE06": "0.015 0.019 0.000"}, "isotropic_coupling_MHz": {"r²SCAN": -110, "LAK": -115, "HSE06": -136}, "principal_values_MHz": {"r²SCAN": [-106, -107, -118], "LAK": [-110, -111, -123], "HSE06": [-131, -132, -145]}}, {"nucleus": "¹⁷O of atom 81", "neighbours_(and_how_many_O_each_metal_has)": "Ga at 1.99 Å (5 O), In at 2.08 Å (5 O), In at 2.13 Å (5 O), In at 2.63 Å (6 O)", "from_the_defect_Å": 2.96, "in_the_perfect_film": "Ga at 1.95 Å (5 O), In at 2.07 Å (5 O), In at 2.14 Å (6 O), In at 2.56 Å (6 O)", "moved_from_there_Å": 0.09, "spin_in_s,_p_and_d": {"r²SCAN": "0.006 0.023 0.000", "LAK": "0.007 0.029 0.000", "HSE06": "0.007 0.025 0.000"}, "isotropic_coupling_MHz": {"r²SCAN": -58.0, "LAK": -62.3, "HSE06": -67.4}, "principal_values_MHz": {"r²SCAN": [-53.3, -53.9, -66.8], "LAK": [-57.0, -57.4, -72.3], "HSE06": [-61.8, -62.3, -78.0]}}, {"nucleus": "⁶⁹Ga of atom 46", "neighbours": "O at 1.83, 1.83, 1.86 and 1.93 Å; nearest metal In at 2.95 Å", "from_the_defect_Å": 4.88, "in_the_perfect_film": "O at 1.83, 1.83, 1.86 and 1.92 Å; nearest metal In at 2.92 Å", "moved_from_there_Å": 0.06, "spin_in_s,_p_and_d": {"r²SCAN": "0.007 0.003 0.001", "LAK": "0.007 0.003 0.001", "HSE06": "0.008 0.003 0.001"}, "isotropic_coupling_MHz": {"r²SCAN": 149, "LAK": 145, "HSE06": 156}, "principal_values_MHz": {"r²SCAN": [147, 147, 154], "LAK": [142, 143, 151], "HSE06": [153, 153, 162]}}, {"nucleus": "¹¹⁵In of atom 22", "neighbours": "O at 2.09, 2.18, 2.19, 2.25, 2.30 and 2.37 Å; nearest metal Ga at 3.03 Å", "from_the_defect_Å": 3.36, "in_the_perfect_film": "O at 2.09, 2.17, 2.19, 2.27, 2.28 and 2.40 Å; nearest metal Ga at 3.06 Å", "moved_from_there_Å": 0.03, "spin_in_s,_p_and_d": {"r²SCAN": "0.008 0.001 0.000", "LAK": "0.008 0.000 0.000", "HSE06": "0.010 0.001 0.000"}, "isotropic_coupling_MHz": {"r²SCAN": 258, "LAK": 218, "HSE06": 280}, "principal_values_MHz": {"r²SCAN": [256, 257, 259], "LAK": [217, 218, 220], "HSE06": [279, 280, 283]}}, {"nucleus": "¹¹⁵In of atom 6", "neighbours": "O at 2.09, 2.11, 2.13, 2.17, 2.40 and 2.55 Å; nearest metal Zn at 2.80 Å", "from_the_defect_Å": 4.37, "in_the_perfect_film": "O at 2.06, 2.10, 2.13, 2.25, 2.31 and 2.51 Å; nearest metal Ga at 2.92 Å", "moved_from_there_Å": 0.17, "spin_in_s,_p_and_d": {"r²SCAN": "0.009 0.000 0.000", "LAK": "0.009 0.000 0.000", "HSE06": "0.010 0.000 0.000"}, "isotropic_coupling_MHz": {"r²SCAN": 298, "LAK": 251, "HSE06": 292}, "principal_values_MHz": {"r²SCAN": [297, 297, 298], "LAK": [250, 251, 252], "HSE06": [291, 291, 293]}}, {"nucleus": "¹¹⁵In of atom 26", "neighbours": "O at 2.04, 2.08, 2.11 and 2.13 Å; nearest metal Ga at 3.24 Å", "from_the_defect_Å": 5.83, "in_the_perfect_film": "O at 2.04, 2.05, 2.13 and 2.13 Å; nearest metal Ga at 3.27 Å", "moved_from_there_Å": 0.04, "spin_in_s,_p_and_d": {"r²SCAN": "0.007 0.001 0.000", "LAK": "0.006 0.001 0.000", "HSE06": "0.006 0.001 0.000"}, "isotropic_coupling_MHz": {"r²SCAN": 221, "LAK": 177, "HSE06": 178}, "principal_values_MHz": {"r²SCAN": [220, 221, 223], "LAK": [176, 177, 179], "HSE06": [177, 178, 180]}}], "ESR_pattern's_standard_deviation_mT": {"whole": {"r²SCAN": 357.3, "LAK": 384.2, "HSE06": 418.1}, "without_the_nucleus_that_adds_most": {"r²SCAN": 74.4, "LAK": 60.9, "HSE06": 68.8}}, "run_times": ["r²SCAN single point with spin, and hyperfine couplings, in VASP (173 atoms): 1,726 s on 16 vCPUs (Intel Xeon).", "LAK single point with spin, and hyperfine couplings, in VASP (173 atoms): 1,947 s on 16 vCPUs (Intel Xeon).", "HSE06 single point with spin, and hyperfine couplings, in VASP (173 atoms): 3,783 s on 32 vCPUs (AMD EPYC)."]}